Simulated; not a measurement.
{"formula": "PtGa2", "space_group": "Fm-3m", "property": "phonon spectrum", "method": {"name": "harmonic phonons by finite displacements in r²SCAN", "program": "The DFT code for the forces and phonopy 4.13 for the interpolation, with our own scripts for the force constants and sums", "known_error": "In our tests on crystals that r²SCAN makes metals without moments, the entropy at 298 K was typically 2% from the measured one and at worst 13% too low (13 crystals), the highest optical frequency at Γ, without any longitudinal shift, typically 4% and at worst 14% (14), and the zone's boundary wasn't tested."}, "notes": ["The force constants are from frozen waves at 6 distinct wavevectors, on a superlattice that is at least 11 Å across.", "The electrons are smeared by 0.15 eV, which weakens any anomaly that comes from the Fermi surface.", "The sums over the modes are given whether or not the crystal survives to each temperature, and leave out anharmonicity, thermal expansion and the electrons' part.", "The k-points can move a metal's low modes far: in our tests a denser mesh raised one by half in one metal, and made a large imaginary one real in another.", "An instability that the Fermi surface causes between the calculated wavevectors could be missed, as could a weak one to a uniform strain.", "The Debye temperature is that of a Debye spectrum with the same mean frequency, and can lie far from the usual one, which rests on the sound waves.", "The dispersion's lines are in the reciprocal axes of the conventional cell, and run from Γ up to the wave that doubles the primitive cell. A point with * is interpolated, which is least sure for the lowest branches, and can make a real mode imaginary.", "The values leave out spin–orbit coupling."], "structure": {"cell": {"a": 5.935}, "sites": [["Pt", "4a", 0, 0, 0], ["Ga", "8c", 0.25, 0.25, 0.25]], "relaxed_in": "r²SCAN", "starting_structure": "a measured one from the Crystallography Open Database"}, "values": {"has_imaginary_modes": false, "highest_frequency_cm-1": 200, "optical_frequencies_at_gamma_cm-1": [164, 164, 164, 168, 168, 168], "frequencies_at_zone_boundary_cm-1": {"L": [42, 42, 114, 152, 152, 163, 168, 176, 176], "X": [76, 76, 122, 123, 130, 130, 196, 196, 198]}, "dispersion_cm-1": {"(ζ, 0, 0)": {"ζ = 0": [0, 0, 0, 164, 164, 164, 168, 168, 168], "ζ = 1/4*": [22, 22, 48, 154, 154, 157, 164, 178, 178], "ζ = 1/2": [45, 45, 88, 136, 144, 144, 170, 187, 187], "ζ = 3/4*": [66, 66, 113, 124, 135, 135, 189, 194, 194], "ζ = 1": [76, 76, 122, 123, 130, 130, 196, 196, 198]}, "(ζ, ζ, 0)": {"ζ = 0": [0, 0, 0, 164, 164, 164, 168, 168, 168], "ζ = 1/4*": [15, 31, 70, 145, 153, 159, 165, 176, 180], "ζ = 1/2": [37, 65, 96, 129, 151, 169, 172, 178, 191], "ζ = 3/4*": [59, 80, 99, 124, 139, 153, 190, 192, 199], "ζ = 1": [76, 76, 122, 123, 130, 130, 196, 196, 198]}, "(ζ, ζ, ζ)": {"ζ = 0": [0, 0, 0, 164, 164, 164, 168, 168, 168], "ζ = 1/8*": [12, 12, 46, 153, 159, 159, 171, 171, 175], "ζ = 1/4*": [27, 27, 82, 149, 153, 153, 174, 174, 177], "ζ = 3/8*": [38, 38, 106, 152, 152, 156, 173, 176, 176], "ζ = 1/2": [42, 42, 114, 152, 152, 163, 168, 176, 176]}}, "density_of_states": {"bin_width_cm-1": 10, "percent_of_modes": [0, 1, 1, 3, 7, 4, 3, 3, 2, 4, 5, 1, 5, 7, 9, 7, 6, 10, 12, 10]}, "mean_frequency_cm-1": 132, "mean_frequency_by_element_cm-1": {"Pt": 96, "Ga": 150}, "debye_temperature_of_the_mean_frequency_K": 253, "widest_gap_cm-1": 0, "zero_point_energy_meV_per_atom": 24.6, "vibrational_free_energy_meV_per_atom": {"50 K": 23, "100 K": 18, "200 K": -6, "298 K": -42, "600 K": -196, "1000 K": -459}, "vibrational_entropy_J_per_K_mol_atoms": {"50 K": 5.9, "100 K": 15.7, "200 K": 30.2, "298 K": 39.6, "600 K": 56.7, "1000 K": 69.3}, "isochoric_heat_capacity_J_per_K_mol_atoms": {"50 K": 9.6, "100 K": 18.3, "200 K": 22.9, "298 K": 24.0, "600 K": 24.7, "1000 K": 24.9}, "isochoric_specific_heat_at_298_K_J_per_g_K": 0.215, "mean_on_site_force_constant_N_per_m": {"Pt": 138, "Ga": 99}, "rms_displacement_along_one_axis_at_298_K_Å": {"Pt": 0.117, "Ga": 0.114}, "rms_displacement_along_one_axis_at_0_K_Å": {"Pt": 0.036, "Ga": 0.044}}, "ground_state": {"method": "r²SCAN", "program": "dft", "energy_above_hull_meV_per_atom": 0, "magnetic_order": "none"}, "notes_on_the_results": {"notes": ["The zone's boundary is listed only where a wave doubles the cell. The softest mode there has 71% of its kinetic energy on Pt and 29% on Ga, and moves the atoms mostly across the wavevector. Pt moves furthest.", "The spectrum has no gap wider than 6 cm⁻¹."]}, "run_times": {"this_property": ["r²SCAN single point (3 atoms, 3,456 k-points): 11 s on 4 vCPUs (AMD EPYC).", "r²SCAN single point, 9 runs: from 18 s (3 atoms, 3,456 k-points) to 78 s (12 atoms, 864 k-points) on 16 vCPUs (AMD EPYC), summing to 6.1 min.", "phonopy, phonon spectrum and thermal properties from given force constants (3 atoms): 2 s on 4 vCPUs (AMD EPYC).", "phonopy, phonon density of states from given force constants (3 atoms): 2 s on 4 vCPUs (AMD EPYC).", "phonopy, phonon dispersion from given force constants (3 atoms): 2 s on 4 vCPUs (AMD EPYC).", "Together these used 99 vCPU-minutes."]}}